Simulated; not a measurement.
{"formula": "CaZrO3", "space_group": "Pm-3m", "property": "relaxed structure and ground state", "method": {"name": "PBE", "program": "VASP 6.6.1", "in_general": "The crystal is relaxed with density functional theory in VASP, a plane-wave PAW code, using PBE, a GGA functional, with spin. DFT starts from a learned potential's guess (PET-MAD or PET-OMat) where that lies near the starting structure, and from the starting structure too where the guess goes far. A few collinear magnetic orders are tried wherever a moment survives, and the relaxation keeps the starting symmetry unless such an order lowers it. All this is at 0 K, for perfectly ordered crystals, without zero-point energy, spin–orbit coupling, a Hubbard U or long-range dispersion forces. VASP gives the energies, forces and stresses, and our own optimiser moves the atoms and the cell, with the stress corrected for the finite cutoff."}, "structure": {"cell": {"a": 4.135}, "sites": [["Ca", "1a", 0, 0, 0], ["Zr", "1b", 0.5, 0.5, 0.5], ["O", "3c", 0, 0.5, 0.5]], "relaxed_in": "PBE", "starting_structure": "a calculated one from the Materials Project", "before_relaxation": {"space_group": "Pm-3m", "cell": {"a": 4.137}, "sites": [["Ca", "1a", 0, 0, 0], ["Zr", "1b", 0.5, 0.5, 0.5], ["O", "3c", 0, 0.5, 0.5]]}}, "values": {"volume_Å3_per_atom": 14.14, "density_g_per_cm3": 4.21, "formation_energy_eV_per_atom": -3.118, "band_gap_eV": 3.31, "least_direct_gap_eV": 3.64, "magnetic_order": "none"}, "notes_on_the_results": {"notes": ["Relaxed CaZrO₃: space group Pm-3m, 5 atoms in the primitive cell, 14.14 Å³ per atom, 4.21 g/cm³", "Neighbours: Ca has 12 O at 2.92 Å [CaO₁₂ cuboctahedron]. Zr has 6 O at 2.07 Å [ZrO₆ octahedron]. O has 2 Zr at 2.07 Å (180° apart) and 4 Ca at 2.92 Å. The shortest Ca–Zr distance is 3.58 Å.", "Formation energy: −3.118 eV per atom, from fcc Ca (space group Fm-3m), hcp Zr (space group P6_3/mmc) and O₂ molecules.", "Magnetism: no moments survive from a start with parallel spins.", "Band gap (PBE): 3.31 eV, indirect, from R to Γ. The least direct gap is 3.64 eV, at Γ."], "on_the_method": {"caveats": ["At room temperature the crystal is orthorhombic, so a measurement may be of that form and not of this one."]}}, "run_times": {"this_calculation": ["The learned potential PET-MAD, first guess at the structure, which DFT may not use (5 atoms): 21 s on 4 vCPUs (AMD EPYC).", "VASP, PBE single point, 2 runs (5 atoms): 12 s (7×7×7 k-mesh) and 20 s (5×5×5 k-mesh, spin-polarised, light settings) on 16 vCPUs (AMD EPYC).", "The learned potential PET-OMat, finite-difference Hessian to precondition DFT's relaxation (5 atoms): 16 s on 4 vCPUs (AMD EPYC).", "VASP, PBE relaxation (5 atoms, 5×5×5 k-mesh, 2 steps): 11 s on 16 vCPUs (Intel Xeon).", "VASP, PBE single point with band energies (5 atoms, 128 k-points, bands at 53 k-points): 14 s on 16 vCPUs (Intel Xeon).", "Together these used 18 vCPU-minutes."]}}